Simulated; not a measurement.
{"formula": "BaNi2In8O15", "space_group": "Cmc2_1", "property": "Bader charges", "method": {"name": "r²SCAN+U (U = 2.4 eV on Ni), with Bader's analysis of the density", "program": "our DFT code", "known_error": "In our tests on over 100 crystals, our DFT code's and VASP's mean charges of an element differed by 0.01 e in the median, and by about 0.3 e at most, in perchlorates, where our DFT code's match a calculation with all the electrons."}, "notes": ["Sites are numbered by element in the order of the structure's list, and are given only where an element's atoms differ by 0.05 e or more.", "A Bader charge is not an oxidation state: in a salt it's usually smaller, and in an alloy it also counts how the atoms share the space.", "Our own script averages the atoms' charges, and gives any maximum of the density on a bond between two like atoms of a non-metal or metalloid to those atoms.", "The remaining notes are on the crystal's structure and ground state.", "In our tests on oxides of divalent Mn or Ni, the gap in r²SCAN with a U was mostly too narrow, by up to 1.8 eV.", "r²SCAN+U can choose the wrong magnetic order, or give one to a crystal that really has none."], "structure": {"cell": {"a": 12.256, "b": 11.106, "c": 9.947}, "sites": [["Ba", "4a", 0, 0.2147, 0.004], ["Ni", "8b", 0.2453, 0.089, 0.0936], ["In", "4a", 0, 0.0641, 0.345], ["In", "4a", 0, 0.4424, 0.6213], ["In", "8b", 0.1314, 0.1637, 0.6288], ["In", "8b", 0.1312, 0.329, 0.3327], ["In", "8b", 0.2354, 0.4134, 0.8682], ["O", "4a", 0, 0.1067, 0.7524], ["O", "4a", 0, 0.2386, 0.4743], ["O", "4a", 0, 0.386, 0.2084], ["O", "8b", 0.1298, 0.0116, 0.4877], ["O", "8b", 0.1303, 0.1558, 0.2341], ["O", "8b", 0.1285, 0.34, 0.7172], ["O", "8b", 0.1275, 0.4749, 0.4763], ["O", "8b", 0.2452, 0.4365, 0.2254], ["O", "8b", 0.2471, 0.2502, 0.4812]], "relaxed_in": "r²SCAN+U (U = 2.4 eV on Ni)", "starting_structure": "a calculated one from the Materials Project"}, "values": {"mean_charges_e": {"Ba": 1.65, "Ni": 1.29, "In": 1.93, "O": -1.31}, "charges_of_unlike_sites_e": {"O1": -1.31, "O2": -1.35, "O3": -1.32, "O4": -1.32, "O5": -1.31, "O6": -1.3, "O7": -1.3, "O8": -1.31, "O9": -1.31}, "mean_basin_volumes_Å3": {"Ba": 25.5, "Ni": 8.9, "In": 11.8, "O": 13.4}}, "ground_state": {"method": "r²SCAN+U", "program": "our DFT code", "energy_above_hull_meV_per_atom": 21, "magnetic_order": "antiferromagnetic"}, "run_times": {"this_property": ["Our DFT code, r²SCAN+U single point with Bader charges (52 atoms, 60 k-points, spin-polarised): 4.8 min on 16 vCPUs (AMD EPYC)."]}}